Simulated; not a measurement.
{"formula": "Y3Ru3Zn", "space_group": "Cmcm", "property": "electric field gradients and quadrupole couplings", "method": {"name": "r²SCAN", "program": "dft", "known_error": "In our tests on 74 crystals, 83 quadrupole couplings of various elements lay typically 10% from the measured ones, and within 25% four times in five, though small ones can be far off."}, "notes": ["The gradients are for atoms at rest. Vzz is the tensor's principal value of largest size. A coupling is the size of eQVzz/h, for the isotope's tabulated quadrupole moment Q (Stone, IAEA, INDC(NDS)-0833, 2021). A site's number counts its element's sites in the structure's order."], "caution": "Some of these results are doubtful; see the notes after them.", "values": {"sites": {"Y1": {"Vzz_1e21_V_per_m2": 2.74, "asymmetry": 0.51}, "Y2": {"Vzz_1e21_V_per_m2": -7.18, "asymmetry": 0.71}, "Ru1": {"Vzz_1e21_V_per_m2": -8.2, "asymmetry": 0.91, "isotope": "101Ru", "quadrupole_coupling_size_MHz": 91.2, "highest_NQR_line_MHz": 24.5}, "Ru2": {"Vzz_1e21_V_per_m2": 6.37, "asymmetry": 0.59, "isotope": "101Ru", "quadrupole_coupling_size_MHz": 70.8, "highest_NQR_line_MHz": 20.0}, "Zn": {"Vzz_1e21_V_per_m2": 8.64, "asymmetry": 0.64, "Vzz_axis": "at 90° to its shortest bond (to Ru)", "isotope": "67Zn", "quadrupole_coupling_size_MHz": 25.5, "highest_NQR_line_MHz": 7.15}}}, "structure": {"cell": {"a": 4.342, "b": 10.157, "c": 13.102}, "sites": [["Y", "4c", 0, 0.0008, 0.25], ["Y", "8f", 0, 0.2904, 0.1046], ["Ru", "4c", 0, 0.7022, 0.25], ["Ru", "8f", 0, 0.4215, 0.5913], ["Zn", "4a", 0, 0, 0]], "relaxed_in": "r²SCAN", "starting_structure": "a calculated one from the Alexandria database"}, "ground_state": {"method": "r²SCAN", "program": "dft", "energy_above_hull_meV_per_atom": 15, "magnetic_order": "none"}, "notes_on_the_results": {"notes": ["At Y1, Y2, Ru1 and Ru2, a coarser mesh of k-points may change the gradient by up to a quarter, or by 0.04 × 10²¹ V/m² where it is small.", "Where the asymmetry is near 1, Vzz's sign and axis say little."]}, "run_times": {"this_property": ["r²SCAN single point with electric field gradients, 2 runs (14 atoms): 20 s (324 k-points) and 29 s (768 k-points) on 16 vCPUs (AMD EPYC)."]}}